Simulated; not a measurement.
{"formula": "Tl2YAcS4", "space_group": "P2/m", "property": "electric field gradients and quadrupole couplings", "method": {"name": "r²SCAN+rVV10", "program": "dft", "known_error": "In our tests on 74 crystals, 83 quadrupole couplings of various elements lay typically 10% from the measured ones, and within 25% four times in five, though small ones can be far off."}, "notes": ["The gradients are for atoms at rest. Vzz is the tensor's principal value of largest size. A coupling is the size of eQVzz/h, for the isotope's tabulated quadrupole moment Q (Stone, IAEA, INDC(NDS)-0833, 2021). A site's number counts its element's sites in the structure's order.", "Spin–orbit coupling is left out, which can move the gradients at and beside Tl. In our tests it moved some heavy elements' by next to nothing, and Bi's in Bi₂Se₃ by over half.", "We haven't compared a gradient at Tl1, Tl2 and Ac with measurement, so the known error doesn't cover it.", "The remaining notes are on the crystal's structure and ground state.", "The gap in r²SCAN+rVV10 is typically 20 to 30% too narrow, by our tests.", "With spin–orbit coupling a gap in r²SCAN+rVV10 is usually too narrow, so it needn't be nearer the real one than the gap without."], "caution": "Some of these results are doubtful; see the notes after them.", "structure": {"cell": {"a": 7.297, "b": 4.196, "c": 7.784, "beta": 108.04}, "sites": [["Tl", "1a", 0, 0, 0], ["Tl", "1e", 0.5, 0.5, 0], ["Y", "1f", 0, 0.5, 0.5], ["Ac", "1g", 0.5, 0, 0.5], ["S", "2m", 0.2174, 0, 0.7031], ["S", "2n", 0.2432, 0.5, 0.2896]], "relaxed_in": "r²SCAN+rVV10", "starting_structure": "a calculated one from the Alexandria database"}, "values": {"sites": {"Tl1": {"Vzz_1e21_V_per_m2": -6.82, "asymmetry": 0.11}, "Tl2": {"Vzz_1e21_V_per_m2": -5.23, "asymmetry": 0.15}, "Y": {"Vzz_1e21_V_per_m2": 2.8, "asymmetry": 0.26}, "Ac": {"Vzz_1e21_V_per_m2": 16.0, "asymmetry": 0.8}, "S1": {"Vzz_1e21_V_per_m2": -2.04, "asymmetry": 0.07, "Vzz_axis": "towards a neighbouring Ac", "isotope": "33S", "quadrupole_coupling_size_MHz": 3.42, "highest_NQR_line_MHz": 1.71}, "S2": {"Vzz_1e21_V_per_m2": 2.03, "asymmetry": 0.89, "Vzz_axis": "at 26° to its shortest bond (to Y)", "isotope": "33S", "quadrupole_coupling_size_MHz": 3.41, "highest_NQR_line_MHz": 1.92}}}, "ground_state": {"method": "r²SCAN+rVV10", "program": "dft", "energy_above_hull_meV_per_atom": 50, "magnetic_order": "none"}, "notes_on_the_results": {"notes": ["By Löwdin's projections, S1's p orbital along the axis of Vzz holds 1.59 electrons, and the two across it 1.57 each on average; S2's p orbital along the axis of Vzz holds 1.54 electrons, and the two across it 1.56 each on average. These counts move charge from anions to cations, so they compare only between sites with like neighbours, and to about 0.03 electron. In our tests an imbalance of under 0.2 electron followed the gradient poorly.", "Where the asymmetry is near 1, Vzz's sign and axis say little."]}, "run_times": {"this_property": ["r²SCAN+rVV10 single point with electric field gradients (8 atoms, 168 k-points): 37 s on 4 vCPUs (Intel Xeon).", "r²SCAN+rVV10 single point (8 atoms, 168 k-points): 18 s on 4 vCPUs (AMD EPYC).", "Together these used 3.7 vCPU-minutes."]}}